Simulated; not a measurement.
{"material": "amorphous Ta₅₄Si₃₀Al₈La₈ oxide", "nominal_atomic_percent": {"Al": 2.51, "La": 2.51, "O": 68.65, "Si": 9.4, "Ta": 16.93}, "how_its_cells_were_made": "The learned potential PET-MAD-S 1.6 cooled 6 melts of about 100 atoms (starting temperature 3800 to 4500 K) at 85 to 99 K/ps, with its pressure corrected to DFT's, to 45% of their starting temperature, and then to 300 K in a few ps. VASP, in r²SCAN+rVV10 without spin, then relaxed each glass's atoms and volume at 0 K. Springs kept the hot anions from pairing. So fast a quench leaves more disorder than a real glass has, and the composition may really crystallise or unmix.", "cell": "Number 4 of 5. One cell's values scatter about the glass's.", "atoms_in_the_cell": {"Al": 2, "La": 3, "O": 68, "Si": 9, "Ta": 17}, "structure": {"method": "A learned potential's quench, last relaxed in r²SCAN+rVV10 by our DFT code.", "cubic_cell_side_angstrom": 11.394, "positions_angstrom": {"Al": [[10.19, 8.28, 10.86], [2.93, 1.43, 5.62]], "La": [[9.84, 0.06, 11.04], [7.0, 7.8, 3.73], [6.45, 10.88, 6.12]], "O": [[11.15, 9.75, 3.79], [4.71, 7.81, 7.69], [8.47, 8.6, 10.56], [1.26, 5.13, 9.85], [5.46, 0.59, 7.79], [6.82, 8.59, 6.26], [10.65, 6.65, 10.96], [2.65, 11.2, 6.13], [1.65, 4.62, 2.89], [4.6, 1.22, 5.1], [3.76, 7.97, 2.5], [1.42, 8.99, 6.57], [5.6, 6.55, 5.41], [4.76, 0.55, 2.6], [2.47, 9.94, 3.72], [7.24, 10.99, 0.1], [5.36, 9.6, 4.1], [3.2, 0.98, 9.24], [11.22, 4.45, 5.41], [7.84, 9.04, 1.84], [5.54, 1.31, 10.32], [10.33, 9.39, 0.89], [6.9, 0.95, 4.09], [6.22, 7.29, 0.82], [8.83, 0.35, 5.84], [9.59, 7.46, 3.13], [6.57, 5.3, 3.21], [9.18, 11.2, 8.79], [1.53, 6.4, 0.81], [6.03, 4.66, 0.37], [10.27, 9.6, 6.66], [0.82, 11.33, 10.83], [1.95, 2.18, 4.36], [4.64, 3.08, 8.61], [2.72, 2.58, 6.88], [11.21, 7.42, 5.39], [1.41, 7.38, 3.47], [4.58, 6.58, 10.33], [2.94, 5.04, 7.8], [8.38, 9.53, 4.26], [2.86, 9.93, 8.57], [3.1, 9.19, 10.89], [10.54, 2.1, 4.74], [2.37, 7.31, 9.02], [8.47, 2.8, 2.81], [4.8, 4.03, 6.2], [10.41, 1.99, 7.44], [0.55, 6.35, 7.61], [9.45, 2.19, 0.18], [5.32, 9.93, 1.21], [8.66, 6.07, 5.4], [5.46, 3.13, 3.47], [9.14, 4.65, 7.53], [3.61, 5.52, 4.0], [0.62, 11.21, 7.79], [10.43, 4.76, 3.09], [9.35, 0.16, 2.7], [9.35, 7.26, 7.67], [6.42, 2.1, 1.32], [11.31, 2.4, 2.33], [4.06, 5.69, 1.35], [11.02, 8.74, 9.31], [11.33, 4.31, 0.41], [8.47, 4.66, 1.16], [6.95, 6.24, 7.54], [5.69, 9.06, 9.98], [3.63, 0.28, 0.39], [8.3, 2.95, 5.47]], "Si": [[1.95, 10.41, 7.31], [8.48, 6.05, 7.09], [0.49, 5.68, 11.16], [1.8, 5.9, 8.53], [5.24, 6.08, 0.32], [3.73, 3.68, 7.42], [5.39, 1.5, 3.75], [5.97, 7.35, 6.83], [4.73, 1.47, 8.91]], "Ta": [[2.55, 11.0, 10.4], [4.16, 9.76, 2.76], [1.13, 8.87, 4.55], [10.13, 11.39, 7.29], [8.82, 1.42, 4.11], [9.99, 3.47, 1.36], [11.03, 8.07, 7.58], [6.9, 9.01, 0.05], [9.88, 3.35, 6.34], [0.61, 3.31, 3.8], [2.58, 6.24, 2.36], [6.92, 3.89, 1.87], [5.6, 0.53, 0.62], [9.44, 9.62, 2.75], [3.97, 8.2, 9.49], [5.16, 4.86, 4.58], [10.23, 6.22, 4.3]]}}, "density": {"method": "The volume that VASP's r²SCAN+rVV10 gave after the learned potential's quench.", "known_error": "It was 4% from the measured density (root mean square) in 45 oxide glasses and dense films.", "g_per_cm3": 5.49}, "thermal_conductivity": {"method": "Calculated by the harmonic theory of Allen and Feldman, in r²SCAN+rVV10 without spin, by our plane-wave PAW DFT code. That relaxed the cell's atoms again at its volume, to 0.003 eV/Å, and found its force constants by perturbation theory, at 500 eV and Γ. They were interpolated to 4×4×4 wavevectors, with the long-ranged forces of the Born charges. A mode's diffusivity sums its couplings to the others by the heat flux, and we gave that sum's delta function a Gaussian's standard deviation of 1.2 meV, which is four spacings of the lower half of the modes. The modes have Bose–Einstein statistics, and the structure is frozen at every temperature. Anharmonicity, the long free paths of sound waves, any electrons' heat and a film's interfaces are left out.", "known_error": "It usually reads low, and it failed its check on films. For about 55 bulk oxide glasses at room temperature, it gave a median 0.8 of the measured value, and 0.65 to 1.1 for eight in ten. About a quarter of those were measured as diffusivities, which we multiplied by our own heat capacities. For 19 oxide and nitride films the median was 0.8 too, but that range was 0.5 to 1.6, and it predicted the changes between one laboratory's films no better than assuming none. In–Zn and In–Ga–Zn oxides read 0.45 to 0.75, and no oxide of Hf or Zr could be checked. Other temperatures are nearly unchecked, and the cold values can be much lower still, as Si₃N₄'s was at 100 K.", "at_300_k_w_per_m_k": 0.575, "along_x_y_and_z_at_300_k_w_per_m_k": [0.564, 0.602, 0.558], "by_temperature_w_per_m_k": {"100 K": 0.307, "150 K": 0.407, "200 K": 0.479, "250 K": 0.533, "300 K": 0.575, "400 K": 0.632, "500 K": 0.667, "600 K": 0.69}}, "dielectric_response": {"method": "Perturbation theory in r²SCAN+rVV10 by our DFT code, on a shifted 2×2×2 mesh, with the ions' part from the harmonic modes at Γ. One soft mode can dominate that part in a cell.", "known_error": "These weren't themselves checked against measurements. In 356 oxide cells both constants were a median 2% above those of a method in VASP, whose static constant erred by about 25% against measured oxides. That one was 1.6 to 1.8 times too high for five of nine films with much La or Zr, and only 0.4 to 0.6 of the four highest measured constants, those of Nb₂O₅, SrTa₂O₆, LaLuO₃ and a bismuth borate.", "electronic_dielectric_constant": 3.33, "static_dielectric_constant": 11.6, "mean_born_charges_e": {"Al": 3.13, "La": 4.27, "O": -2.16, "Si": 3.76, "Ta": 5.52}}, "notes_on_the_results": {"remarks": ["One melt gave no relaxation. The relaxation stalled."]}, "run_times": ["r²SCAN+rVV10 relaxation, perturbation theory with a field and Allen–Feldman sums in our DFT code (99 atoms): 565 s on 16 vCPUs (AMD EPYC)."]}